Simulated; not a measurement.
{"formula": "Ba2EuSbO6", "space_group": "Fm-3m", "property": "relaxed structure and ground state", "method": {"name": "r²SCAN+D4", "program": "dft", "in_general": "The crystal is relaxed with density functional theory in a plane-wave PAW code, using r²SCAN+D4, with spin. That is r²SCAN, a meta-GGA functional, with the D4 correction for dispersion forces. DFT starts from a learned potential's guess (PET-MAD or PET-OMat) where that lies near the starting structure, and from the starting structure too where the guess goes far. A few collinear magnetic orders are tried wherever a moment survives, and the relaxation keeps the starting symmetry unless such an order lowers it. All this is at 0 K, for perfectly ordered crystals, without zero-point energy, spin–orbit coupling or a Hubbard U. D4 adds an attraction between pairs of atoms, whose strength goes by their elements, their numbers of neighbours and their estimated charges, and a term for triples. For many elements the pairs' strength can change abruptly with the number of neighbours, which put steps of up to 40 meV per atom in the energies of their measured crystals as we scaled the cells. Such steps turned up with Be, Na, Mg, K, Ca, Cr, Mn, Fe, Co, Ni, Rb, Sr, Tc, Ru, Pd, In, Sn, Cs, Ba, Eu, Re, Os, Tl and Pb, though seldom with some of them. Smaller ones, of up to about 7 meV per atom, also turned up with some of the other elements, most often Mo and W.", "caveats": ["r²SCAN puts Eu's filled 4f levels too high, which narrows the gap of a compound of divalent Eu or closes it, and its volume can be 5% too small. It also binds trivalent Eu too weakly, by about 0.6 eV for each Eu atom beyond its usual error, in our test against measurement."]}, "notes": ["r²SCAN puts Eu's filled 4f levels too high, which narrows the gap of a compound of divalent Eu or closes it, and its volume can be 5% too small. It also binds trivalent Eu too weakly, by about 0.6 eV for each Eu atom beyond its usual error, in our test against measurement.", "The dispersion term of r²SCAN+D4 can change abruptly with an atom's number of neighbours. As we scaled measured crystals' cells, this put steps of up to 10 meV per atom in the energies of some with Ba, and of up to 4 meV per atom in the energies of some with Eu. We didn't check this crystal or its elements' references for such a step. One could make its cell and energy wrong."], "caution": "Some of these results are doubtful; see the notes after them.", "values": {"volume_Å3_per_atom": 15.33, "density_g_per_cm3": 6.98, "formation_energy_eV_per_atom": -2.796, "band_gap_eV": 0.43, "least_direct_gap_eV": 0.53, "magnetic_order": "ferromagnetic", "net_spin_moment_μB_per_formula_unit": 6.0, "largest_atomic_spin_moment_μB": 5.89}, "structure": {"cell": {"a": 8.496}, "sites": [["Ba", "8c", 0.25, 0.25, 0.25], ["Eu", "4a", 0, 0, 0], ["Sb", "4b", 0.5, 0.5, 0.5], ["O", "24e", 0.2661, 0, 0]], "relaxed_in": "r²SCAN+D4", "starting_structure": "a measured one from the Crystallography Open Database", "before_relaxation": {"space_group": "Fm-3m", "cell": {"a": 8.489}, "sites": [["Ba", "8c", 0.25, 0.25, 0.25], ["Eu", "4a", 0, 0, 0], ["Sb", "4b", 0.5, 0.5, 0.5], ["O", "24e", 0.265, 0, 0]]}}, "measured": ["Measured at an unlisted temperature: a = 8.489 Å (Zeitschrift für anorganische und allgemeine Chemie 510, 194, 1984; COD 1535913). The relaxed volume is 0.2% larger. In the measured cell, the relaxed fractional coordinates put every atom within 0.01 Å of its measured place."], "notes_on_the_results": {"notes": ["Relaxed Ba₂EuSbO₆: space group Fm-3m, 10 atoms in the primitive cell, 15.33 Å³ per atom, 6.98 g/cm³", "Neighbours: Ba has 12 O at 3.01 Å [BaO₁₂ cuboctahedron]. Eu has 6 O at 2.26 Å [EuO₆ octahedron]. Sb has 6 O at 1.99 Å [SbO₆ octahedron]. O has 1 Sb at 1.99 Å, 1 Eu at 2.26 Å and 4 Ba at 3.01 Å. The shortest Ba–Eu distance is 3.68 Å and Ba–Sb 3.68 Å.", "Formation energy: −2.796 eV per atom, from bcc Ba (space group Im-3m), distorted bcc Eu (space group Cmme, antiferromagnetic in r²SCAN+D4), rhombohedral Sb (space group R-3m) and O₂ molecules.", "A moment of about 6 μB marks Eu as trivalent, or nearly so. The real trivalent ion has no moment in its ground state, since its orbital moment, which is left out here, cancels its spin. r²SCAN+D4 also puts its one empty majority-spin 4f level at or just above the Fermi level, which closes any real gap or makes it far too narrow.", "Magnetism: undecided, since the lowest states are too close to rank with confidence. One has opposed spins and no net moment, and the results here are for another, which is ferromagnetic, with a net moment of 6.00 μB per formula unit (μ₀M = 0.456 T). The moments within atomic spheres, whose radii are about 0.4 of each atom's shortest bond and so grow with it, are Eu 5.89 μB.", "This is the lowest state found from 11 collinear starts. On one structure close to the final one, rougher runs with fewer k-points give the states these energies in meV per Eu, by the share of Eu–Eu pairs that are opposed: parallel, 0; 1/3 at 6.00 Å, +0.2; 2/3 at 6.00 Å, +1.1; all at 6.00 Å, +168. With each relaxed and with the full k-points, the best other state lies 0.2 meV per Eu higher. In the rougher runs, an opposed order at +0.2 meV per Eu has a gap in r²SCAN+D4 that is 0.16 eV wider than parallel spins'. In the list, the state at +168 is a metal.", "The starting symmetry leaves electrons in a partly filled degenerate level, so strains that split it were tried too, and led to this state.", "Parallel spins gain 246 meV per Eu on leaving the crystal's symmetry, under which the electrons share a degenerate level's orbitals equally. That comes from filling some of those orbitals rather than others, together with the distortion, and mostly from the filling if the atoms hardly move.", "Spin–orbit coupling, which is left out here, splits an f shell's levels by itself, so the real crystal may have no such gain and no such distortion.", "That distortion strains the crystal by up to 0.3%, which is averaged out in the structure above.", "Band gap (r²SCAN+D4): 0.43 eV, indirect. Both edges belong to the majority spin. The least direct gap within one spin is 0.53 eV, at L."], "on_the_method": {"caveats": ["A moment of about 6 μB marks Eu as trivalent, or nearly so. The real trivalent ion has no moment in its ground state, since its orbital moment, which is left out here, cancels its spin. r²SCAN+D4 also puts its one empty majority-spin 4f level at or just above the Fermi level, which closes any real gap or makes it far too narrow."]}}, "run_times": {"this_calculation": ["r²SCAN+D4 single point, 11 runs (spin-polarised): from 9 s (10 atoms, 4×4×4 k-mesh) to 52 s (20 atoms, 64 k-points, light settings) on 4 vCPUs (AMD EPYC), summing to 4.2 min.", "r²SCAN+D4 single point (20 atoms, 150 k-points, spin-polarised): 64 s on 16 vCPUs (Intel Xeon).", "r²SCAN+D4 relaxation, 2 runs (spin-polarised): 12 s (10 atoms, 6×6×6 k-mesh, 5 steps) and 2.1 min (20 atoms, 108 k-points, 7 steps) on 16 vCPUs (AMD EPYC).", "r²SCAN+D4 single point, 6 runs (spin-polarised): from 7 s (10 atoms, 80 k-points, light settings) to 16 s (20 atoms, 40 k-points, light settings) on 4 vCPUs (AMD EPYC), summing to 65 s.", "r²SCAN+D4 single point, 2 runs (20 atoms, spin-polarised): 11 s (147 k-points) and 12 s (48 k-points, light settings) on 16 vCPUs (AMD EPYC).", "r²SCAN+D4 relaxation (10 atoms, 5×5×5 k-mesh, spin-polarised, 6 steps): 9 s on 16 vCPUs (AMD EPYC).", "r²SCAN+D4 single point with band energies, 2 runs (10 atoms, 7×7×7 k-mesh, spin-polarised): 8 s (bands at 27 k-points) and 13 s (bands at 103 k-points) on 16 vCPUs (AMD EPYC).", "r²SCAN+D4 single point with band energies (10 atoms, 7×7×7 k-mesh, bands at 7 k-points, spin-polarised): 15 s on 4 vCPUs (AMD EPYC).", "Together these used 90 vCPU-minutes."]}}